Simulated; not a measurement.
{"formula": "InSb", "space_group": "F-43m", "property": "a dopant's or impurity's charge states, levels and formation energy", "of": {"defect": "interstitial Ru"}, "series": ["Guests between the atoms in InSb (F-43m)", "Ru between the atoms in different crystals"], "results": {"r²SCAN+rVV10": {"method": {"name": "r²SCAN+rVV10 supercell at one k-point, searched from several starting structures in PBEsol, corrected for its size, and set against HSE06's band edges, with the energies of the states that are stable or nearly so from a larger supercell of 128 atoms at four k-points", "program": "VASP 6.6.1 for the supercells and the alignment of the band edges, and our DFT code for the host's permittivities, gap in HSE06 and competing phases, with our own scripts for the search, the relaxations and the size correction", "known_error": "As it's run here, against 10 measured levels of interstitials (all in Si or Ge), this method was 0.08 eV off on average, or 7% of the gap (18% at worst), where guessing mid-gap is 27% off. Any that it didn't find in the gap (2) count as at its edge. That passed our mark. As it's run here, against 33 measured levels of 4d and 5d metals on a site (21 in Si or Ge), this method was 0.18 eV off on average, or 14% of the gap (35% at worst), and mostly too high, where guessing mid-gap is 26% off. Any that it didn't find in the gap (5) count as at its edge. That passed our mark. For impurities of all sorts it missed our pass mark in Ge, since it lacked over a fifth of the levels and it often mistook the change from one guest to another: 29 levels were 24% of the gap off on average, and mostly too high. The tests of the method as it's run here weren't blind: the calculation, and our rules for which values count, were refined after results on those cases had been seen, though nothing was fitted to them. Formation energies were checked only for 8 interstitial 3d metals in Si, and were 0.43 eV (16%) from measured ones on average, and mostly too low.", "formation_energies": "They are VASP's, all lowered by 0.01 eV, which is our DFT code's difference from it on single points at a charge of +1, each with its own elements. That is because VASP's PAW files here are lighter."}, "values": {"host_band_gap_in_HSE06_eV": 0.36, "stable_charges": [2, 1, 0], "further_charges_may_be_stable": true, "transition_levels": [{"charges": "+2/+1", "above_valence_band_eV": 0.11, "below_conduction_band_eV": 0.25}, {"charges": "+1/0", "above_valence_band_eV": null, "below_conduction_band_eV": null}], "formation_energy_with_fermi_level_at_valence_band_top_eV": {"+3": 3.53, "+2": 2.57, "+1": 2.69, "0": null}, "formation_energy_with_fermi_level_in_mid_gap_eV": 2.87, "growth_for_these_energies": {"favours_the_defect": "most", "chemical_potentials_from_elements_at_0_K_eV": {"Ru": -0.41}, "in_equilibrium_with": ["solid RuIn₃ from the Materials Project", "solid RuSb₂ from the Materials Project"]}, "unpaired_electrons": {"+2": 0, "+1": 1}}, "bader_charges": {"method": "Bader's partition of r²SCAN+rVV10's density in our DFT code, on VASP's structures and spins, in units of e. They are usually much smaller than formal charges.", "by_the_cell's_charge": {"+2": {"guest": -0.32, "nearest_neighbours": [{"element": "In", "count": 1, "mean_charge": 0.56, "in_the_perfect_crystal": 0.53}, {"element": "Sb", "count": 4, "mean_charge": -0.26, "in_the_perfect_crystal": -0.53}]}, "+1": {"guest": -0.33, "nearest_neighbours": [{"element": "In", "count": 1, "mean_charge": 0.54, "in_the_perfect_crystal": 0.53}, {"element": "Sb", "count": 4, "mean_charge": -0.28, "in_the_perfect_crystal": -0.53}]}}}, "second_code": {"method": "Our DFT code repeated the stable states in r²SCAN+rVV10 as single points on VASP's structures and spins, with its own PAW files and its own energies of the elements. It then searched each for a lower electronic state, with the spin free and the atoms held. The structures, the band edges, any change in a larger supercell and any hydrogen-like estimate are taken from the first calculation, so those aren't checked.", "levels_above_valence_band": {"(+2/+1)": {"VASP_eV": 0.11, "dft_eV": 0.11, "difference_as_percent_of_the_gap": -2.2}}, "formation_energy_from_the_elements_in_mid_gap": {"VASP_eV": 2.46, "dft_eV": 2.45, "difference_as_percent": -0.2}, "search_by_charge": {"+2": "It found no state more than 0.05 eV lower.", "+1": "It found no state more than 0.05 eV lower."}}}, "HSE06": {"method": {"name": "HSE06 supercell at one k-point, with the atoms relaxed from where r²SCAN+rVV10 left them after a search in PBEsol, and corrected for its size, with r²SCAN+rVV10's changes of energy in a larger supercell of 128 atoms at four k-points", "program": "Our DFT code, after the semilocal runs in VASP 6.6.1, with our own scripts for the search, the relaxations and the size correction", "known_error": "As it's run here, against 9 measured levels of interstitials (all in Si or Ge), this method was 0.13 eV off on average, or 12% of the gap (28% at worst), where guessing mid-gap is 26% off. Any that it didn't find in the gap (2) count as at its edge. That missed our pass mark, since it lacked over a fifth of the levels. It gave no value for 1 more. As it's run here, against 33 measured levels of 4d and 5d metals on a site (21 in Si or Ge), this method was 0.12 eV off on average, or 10% of the gap (32% at worst), and mostly too high, where guessing mid-gap is 26% off. Any that it didn't find in the gap (6) count as at its edge. That passed our mark. For impurities of all sorts it missed our pass mark in Ge, since it lacked over a fifth of the levels and it often mistook the change from one guest to another: 30 levels were 24% of the gap off on average, and mostly too high. The tests of the method as it's run here weren't blind: the calculation, and our rules for which values count, were refined after results on those cases had been seen, though nothing was fitted to them."}, "values": {"host_band_gap_eV": 0.36, "stable_charges": [1, 0], "transition_levels": [{"charges": "+1/0", "above_valence_band_eV": 0.22, "below_conduction_band_eV": 0.14, "doubt": "One of its states may have a widely spread carrier, so it is less sure"}]}}, "DD-RSH-CAM": {"method": {"name": "DD-RSH-CAM supercell at one k-point, with the atoms relaxed from where r²SCAN+rVV10 left them after a search in PBEsol, and corrected for its size, with r²SCAN+rVV10's changes of energy in a larger supercell of 128 atoms at four k-points", "program": "Our DFT code, after the semilocal runs in VASP 6.6.1, with our own scripts for the search, the relaxations and the size correction", "known_error": "As it's run here, against 9 measured levels of interstitials (all in Si or Ge), this method was 0.23 eV off on average, or 20% of the gap (54% at worst), and mostly too high, where guessing mid-gap is 26% off. Any that it didn't find in the gap (2) count as at its edge. That missed our pass mark, since it lacked over a fifth of the levels. It gave no value for 1 more. As it's run here, against 31 measured levels of 4d and 5d metals on a site (21 in Si or Ge), this method was 0.17 eV off on average, or 13% of the gap (32% at worst), and mostly too high, where guessing mid-gap is 25% off. Any that it didn't find in the gap (6) count as at its edge. That passed our mark. It gave no value for 2 more. For impurities of all sorts it missed our pass mark in Ge, since it lacked over a fifth of the levels and it often mistook the change from one guest to another: 30 levels were 23% of the gap off on average, and mostly too high. The tests of the method as it's run here weren't blind: the calculation, and our rules for which values count, were refined after results on those cases had been seen, though nothing was fitted to them."}, "values": {"host_band_gap_eV": 0.44, "stable_charges": [1, 0], "transition_levels": [{"charges": "+1/0", "above_valence_band_eV": 0.14, "below_conduction_band_eV": 0.29, "doubt": "One of its states may have a widely spread carrier, so it is less sure"}]}}}, "agreement": "The functionals r²SCAN+rVV10, HSE06 and DD-RSH-CAM agree that this defect can turn positive (a donor level), but not on its charges: in r²SCAN+rVV10 it is stable at a charge of +2, +1 and 0; in HSE06 and DD-RSH-CAM at +1 and 0. A level counts here however deep it is, and needn't dope the crystal. Further charges may be stable in r²SCAN+rVV10. The one level that can be compared is (+1/0): HSE06 and DD-RSH-CAM put it 61% and 32% of the way up their gaps, and differ by 29% of the gap. Levels that aren't settled in r²SCAN+rVV10 are left out of this comparison, and may differ more. These results aren't independent: the hybrids start from r²SCAN+rVV10's structures and spins, or from each other's, and try no other charge, and r²SCAN+rVV10 takes HSE06's band edges.", "formation_energy_from_the_elements_in_mid_gap": {"about": "The guest comes from its element at 0 K, and any atom that it replaces returns to its own, so no compound limits their chemical potentials. The Fermi level is in the middle of HSE06's gap, and each method has its own lowest charge there. The elements have r²SCAN's structures and magnetic orders in each method, but for weak moments and moves worth under 0.05 eV, and any change that r²SCAN found in a larger supercell is added in each. Unless it's noted otherwise, the r²SCAN and rev-vdW-DF2 values are VASP's, shifted by our DFT code's difference from it on single points in r²SCAN. The HSE06 value comes from the same code and supercells as its levels, with no dispersion forces. The rev-vdW-DF2 value comes from single points in VASP on r²SCAN's structures and spins, at each charge within 0.5 eV of the lowest in r²SCAN. HSE06's and rev-vdW-DF2's formation energies haven't been checked against measurements. HSE06's value rests on elemental Ru, and a hybrid is poorly suited to a metal with partly filled d bands.", "r²SCAN+rVV10": {"program": "VASP, shifted towards our DFT code", "charge": 1, "energy_eV": 2.45}, "HSE06": {"program": "our DFT code", "charge": 1, "energy_eV": 2.34, "by_charge_with_fermi_level_at_valence_band_top_eV": {"+1": 2.16, "0": 2.39}}, "rev-vdW-DF2": {"program": "VASP, shifted towards our DFT code", "charge": 1, "energy_eV": 2.14}, "agreement": {"on_the_sign": "they agree", "spread_eV": 0.31, "spread_as_percent_of_the_mean_size": 13}}, "explaining_quantities": {"about": "These are for the first supercell, and the charges that came out stable, except those whose energy is only an estimate. Each functional relaxes from the last one's structure, and stops once it's predicted to gain under 8 meV more (16 in r²SCAN, after its first step), so distances may be a few hundredths of an Å off its own minimum, or still the last one's. One k-point can split bonds that should be equal, by as much as 6% for a soft centre in a narrow gap, and so a splitting of that size doesn't show a real distortion. A guest's move off its site may be false too. Orbitals are Kohn–Sham ones at the supercell's one k-point, which misses the band edges, and count from that functional's own valence-band top with no correction for the cell's charge, so they aren't transition levels. The nearest atoms needn't all be bonded.", "host_band_edges_on_r²SCAN+rVV10's_structure_with_the_mean_potentials_aligned": {"r²SCAN+rVV10": {"valence_band_top_eV": 0.0, "conduction_band_bottom_eV": 0.11}, "HSE06": {"valence_band_top_eV": -0.2, "conduction_band_bottom_eV": 0.16}}, "host_static_permittivity_in_HSE06_principal_values": [16.0, 16.0, 16.0], "r²SCAN+rVV10": {"moments_and_shares": "within VASP's atomic spheres", "by_charge": {"+2": {"nearest_atoms_Å": {"Sb": [2.59, 2.6, 2.61, 2.62], "In": [2.65]}, "largest_move_of_a_host_atom_Å": 2.97, "the_cell's_moment_μB": 0, "highest_filled_orbital": {"eV": -0.32, "percent_on_the_guest": 12}, "lowest_empty_orbital": {"eV": 0.17, "percent_on_the_guest": 48}}, "+1": {"nearest_atoms_Å": {"Sb": [2.6, 2.6, 2.6, 2.62], "In": [2.63]}, "largest_move_of_a_host_atom_Å": 2.95, "the_cell's_moment_μB": 1, "moment_on_the_guest_μB": 0.62, "highest_filled_orbital": {"eV": -0.06, "percent_on_the_guest": 41}, "lowest_empty_orbital": {"eV": 0.51, "percent_on_the_guest": 52}}}}, "HSE06": {"moments_and_shares": "Hirshfeld's and Voronoi's, in our DFT code", "by_charge": {"+1": {"nearest_atoms_Å": {"Sb": [2.61, 2.61, 2.62, 2.63], "In": [2.63]}, "largest_move_of_a_host_atom_Å": 2.94, "the_cell's_moment_μB": 1, "moment_on_the_guest_μB": 0.74, "highest_filled_orbital": {"eV": -0.19, "percent_on_the_guest": 21}, "lowest_empty_orbital": {"eV": 0.86, "percent_on_the_guest": 31}}, "0": {"nearest_atoms_Å": {"In": [2.6], "Sb": [2.62, 2.63, 2.63, 2.64]}, "largest_move_of_a_host_atom_Å": 2.9, "the_cell's_moment_μB": 2, "moment_on_the_guest_μB": 1.33, "highest_filled_orbital": {"eV": 0.29, "percent_on_the_guest": 20}, "lowest_empty_orbital": {"eV": 1.07, "percent_on_the_guest": 11}}}}, "DD-RSH-CAM": {"moments_and_shares": "Hirshfeld's and Voronoi's, in our DFT code", "by_charge": {"+1": {"nearest_atoms_Å": {"Sb": [2.61, 2.61, 2.61, 2.64], "In": [2.63]}, "largest_move_of_a_host_atom_Å": 2.93, "the_cell's_moment_μB": 1, "moment_on_the_guest_μB": 1.04, "highest_filled_orbital": {"eV": -0.25, "percent_on_the_guest": 16}, "lowest_empty_orbital": {"eV": 0.75, "percent_on_the_guest": 25}}, "0": {"nearest_atoms_Å": {"In": [2.61], "Sb": [2.62, 2.64, 2.64, 2.65]}, "largest_move_of_a_host_atom_Å": 2.89, "the_cell's_moment_μB": 2, "moment_on_the_guest_μB": 1.55, "highest_filled_orbital": {"eV": 0.22, "percent_on_the_guest": 15}, "lowest_empty_orbital": {"eV": 1.06, "percent_on_the_guest": 10}}}}}, "structure": {"host": {"relaxed_in": "r²SCAN+rVV10", "relaxed_by": "our DFT code", "cell": {"a": 6.521}, "sites": [["In", "4a", 0, 0, 0], ["Sb", "4c", 0.25, 0.25, 0.25]], "starting_structure": "a measured one from the Crystallography Open Database"}, "defect_in_r²SCAN+rVV10": {"supercell_vectors_Å": [[9.781, 0.0, -9.781], [0.0, 9.781, -9.781], [9.781, 9.781, 0.0]], "the_16_nearest_atoms_from_the_guest_by_charge_Å": {"+2": [["Sb", 1.35, 1.76, 1.34], ["Sb", -1.5, 1.51, -1.51], ["Sb", -1.74, -1.33, 1.42], ["Sb", 1.43, -1.33, -1.74], ["In", 1.55, -1.51, 1.55], ["In", -0.44, -3.14, 3.27], ["In", 3.27, -3.13, -0.43], ["In", 3.2, 0.52, 3.21], ["In", -0.16, -3.04, -3.44], ["In", -3.45, -3.04, -0.16], ["In", -3.27, 0.15, -3.27], ["In", -3.26, 3.3, -0.09], ["In", -0.09, 3.3, -3.26], ["In", -0.2, 3.5, 3.1], ["In", -3.47, 0.25, 3.13], ["In", 3.1, 3.51, -0.21]], "+1": [["Sb", -1.76, -1.38, 1.32], ["Sb", 1.33, -1.4, -1.74], ["Sb", -1.49, 1.53, -1.49], ["Sb", 1.34, 1.8, 1.35], ["In", 1.54, -1.46, 1.56], ["In", -0.47, -3.15, 3.22], ["In", 3.22, -3.15, -0.44], ["In", 3.18, 0.56, 3.2], ["In", -3.24, 0.15, -3.24], ["In", 3.06, 0.21, -3.43], ["In", -3.44, 0.21, 3.06], ["In", -3.26, 3.31, -0.09], ["In", -0.18, -3.1, -3.46], ["In", -0.11, 3.32, -3.26], ["In", -3.47, -3.1, -0.18], ["In", 3.08, 3.51, -0.17]]}}}, "notes": {"on all the methods": ["Charges from +4 to −2 were calculated, in a supercell of 54 atoms whose images lie 13.8 Å apart. There, at one mean-value k-point, away from Γ, VASP relaxed 107 defect structures with PBEsol, and then, with r²SCAN+rVV10, the best at each charge that the defect held. A relaxation stops, often at its first step in the second functional, once it is predicted to gain under 4 meV more in the first or 8 meV in the second (16 after its first step), and that gain is counted. One that runs out of steps may have up to 50 meV left. The size correction (after Kumagai and Oba) uses a static permittivity of 16.0, from our DFT code's perturbation theory with HSE06. That permittivity may not be converged. Of the structures in PBEsol, 60 began from random places, at charges of +3, +2, +1, 0 and −1, and one of these came to no usable end. Where PBEsol left other forms near the best there, the lowest few were relaxed in r²SCAN+rVV10 too. Last, nine in PBEsol began from the best structure of a nearby charge, which led to a lower state at a charge of +2. That stage, with its finds carried to nearby charges, lowered the first supercell's own state by 0.66 eV at +2, 0.75 eV at +1, 0.45 eV at 0 and 0.22 eV at −1.", "Only its likeliest places and some random ones were calculated, so a lower one may have been missed.", "A guest that takes a host atom's site, and leaves that atom between the others, can count as this defect too, but the search often misses such forms. The values aren't compared with those of the two as separate defects, which may cost less.", "Only the nearest neighbours are listed, so longer bonds may be left out.", "Every value leaves out spin–orbit coupling.", "The host was relaxed with its symmetry kept. On a coarser k-mesh that both codes took, VASP's gap with the supercell's PAW files differs from our DFT code's in HSE06 by +0.021 eV (+5.8%), and in DD-RSH-CAM by +0.098 eV (+22.5%). The conduction-band bottom is set by our DFT code's gap, so depths below it from VASP's cells would change by as much against VASP's own.", "DD-RSH-CAM's share of exact exchange comes from the electronic permittivity in HSE06, since r²SCAN nearly closes the gap, and wasn't made self-consistent. Fitted to the screening in the random-phase approximation on r²SCAN's bands, its inverse range is 1.12 Å⁻¹.", "Spin–orbit coupling closes the host's gap in r²SCAN, or nearly does, and may invert its bands, so that gap's change may understate how far the edges move.", "The search can still miss a lower structure. In 91 settled defects of a random sample, twelve further random starting structures at each charge that they held lowered the least energy at some Fermi level by over 0.1 eV in 11, in r²SCAN's first supercell. The median of those falls was 0.4 eV (17% of the gap), and the largest 1.9 eV. Counting unstable charges too, 27 of 424 states fell by over 0.1 eV. This record's values include no such further random structures.", "At a charge of 0 and −1, the search's last stage replaced its earlier state, for a gain of under 0.5 eV. That earlier state could still be the lower in a larger supercell or a hybrid.", "To scale any error here, 0.1 eV is 28% of this crystal's gap in HSE06. The tests and other runs of ours that the methods' notes cite mostly used earlier builds of the programs."], "on r²SCAN+rVV10": ["At a charge of +4, HSE06's search found another spin lower, by up to 0.52 eV. That may not have been run or counted in r²SCAN, so its energy there may be too high, and a level wrong or missing.", "Aligned by the mean electrostatic potential, HSE06's valence-band top lies 0.20 eV below r²SCAN+rVV10's, and its conduction-band bottom 0.05 eV above r²SCAN+rVV10's, whose gap is 0.11 eV with the supercell's settings. Spin–orbit coupling is left out, and may narrow that gap by up to a few tenths of an eV. Unless it is said below, a deep level stays put while those edges move, so its depth changes by that edge's shift.", "With r²SCAN+rVV10, VASP also relaxed the states that are stable or nearly so in a larger supercell, of 128 atoms whose images lie 18.4 Å apart, and corrected them likewise. That changed their energies by +0.19 eV at +2, +0.29 eV at +1, +0.30 eV at +1 with the electron trapped and +0.05 eV at 0. In that cell they and the perfect crystal were last relaxed with four k-points in place of one, which by itself changed their energies by up to 0.18 eV, except that a state with a trapped or a widely spread carrier kept one, and takes that change from a state without it. The results include those changes, while the structures are the first cell's. Any other charge takes the change of the nearest one that was repeated without a trapped carrier. Counting from the valence-band top, the first cell alone gave (+2/+1) at 0.02 eV; (+1/0) not settled. A still larger cell might move the formation energy by up to as much again, either way.", "The level (+1/0) isn't given: a further electron may well be held like the one before it, but this method can't show how deeply. It isn't known whether the defect can turn negative.", "At a charge of +2, it has 4 Sb at 2.61 Å and 1 In at 2.65 Å, and one In atom has moved 3.0 Å away from it. At a charge of +1, with one unpaired electron and 74% of the atoms' spin on one Ru, it has 4 Sb at 2.61 Å and 1 In at 2.63 Å, and one In atom has moved 3.0 Å away from it.", "From its element at 0 K, whatever else that would form, it costs 0.41 eV less.", "Where Ru has a partly filled d or f shell, its levels are less sure, since r²SCAN misplaces such a shell. That near the valence-band top, and at so high a charge, (+2/+1) may not lie in the gap at all, given the error of the correction for the cell's size. No sure result came of the search for a distortion that traps an electron at a charge of +2, so a lower state at a charge of +1 may have been missed.", "These further numbers aren't settled. By r²SCAN+rVV10's own states, at +4, +3, +2, +1, 0, −1 and −2, (+1/0) lies 0.04 eV inside the conduction band.", "These numbers aren't settled, and are only for information. With the Fermi level at the valence-band top, the formation energy came out at 3.04 eV or less at a charge of 0. A bound isn't a run's energy, but that of the next charge with a weakly bound carrier added.", "With the Fermi level at the valence-band top, the formation energy is 4.37 eV at a charge of +4, 3.95 eV at −1 and 5.22 eV at −2. By these runs those charges are never stable, and in a larger cell the defect may not keep them.", "At a charge of +3, where it isn't stable, the last carriers may be the band's own, which only so small a cell holds near the defect. The level (+2/+1) lies inside r²SCAN's own valence band, and would leave the gap if it moved with that edge to HSE06's.", "The chemical potentials rest on energies at 0 K in r²SCAN+rVV10, by our DFT code, of the elements, the host and any competing phases, each relaxed within its symmetry and searched for lower magnetic states in small cells. Those phases were picked from lists of known and predicted crystals by earlier calculations and learned potentials' estimates, so one may have been missed. Unmeasured cells that seem to be only the host with a little of the guest weren't counted.", "At a charge of +2 and +1 it has in effect taken one In's site in the first supercell, so the atom without a site is the host's."], "on HSE06": ["Our DFT code then relaxed the perfect cell and eight of the defect's structures in HSE06, on the same lattice but without dispersion forces. The perfect cell's atoms hardly moved. The valence-band top is the perfect cell's highest level, moved by HSE06's step from its k-point to the true top, and the gap of 0.4 eV is HSE06's by our DFT code. Spin–orbit coupling is left out, and may narrow that gap by up to a few tenths of an eV.", "A carrier that is widely spread in r²SCAN isn't shown to be localised in the hybrid. Such an electron's level is less sure, and for interstitial 3d metals in Si has come out too shallow.", "At each structure's end our DFT code searched for a lower electronic state, with the net spin free. The atoms were held in that search, so it can miss a state that is lower only once they have moved. At a charge of +4 the state that counts is that search's, with two unpaired electrons, and lies 0.52 eV below the state with no net spin from which the search began, which is part of its gain on relaxing.", "With r²SCAN+rVV10, VASP also relaxed the states that are stable or nearly so in a larger supercell, of 128 atoms whose images lie 18.4 Å apart, and corrected them likewise. That changed their energies by +0.19 eV at +2, +0.29 eV at +1 and +0.05 eV at 0. In that cell they and the perfect crystal were last relaxed with four k-points in place of one, which by itself changed their energies by up to 0.18 eV, except that a state with a trapped or a widely spread carrier kept one, and takes that change from a state without it. HSE06 wasn't run in that cell, and its energies at those charges are given the same changes. Any other charge takes the change of the nearest one that was repeated without a trapped carrier. Where its own electron is spread and not trapped, that state takes the change of the one without it.", "As the Fermi level rises through the gap, the defect's charge goes from +1 to 0. (+1/0) lies 0.22 eV above the valence-band top and 0.14 eV below the conduction-band bottom. No negative state was found to be stable in the gap.", "Counting from the valence-band top, the study from r²SCAN+rVV10's energies, in the same gap, has (+2/+1) at 0.11 eV; (+1/0) not settled.", "At a charge of +1, with one unpaired electron and 70% of the atoms' spin on one Ru, it has 4 Sb at 2.62 Å and 1 In at 2.63 Å, and one In atom has moved 2.9 Å away from it. At a charge of 0, with two unpaired electrons and 66% of the atoms' spin on one Ru, it has 1 In at 2.60 Å and 4 Sb at 2.63 Å, and one In atom has moved 2.9 Å away from it.", "The defect's own relaxation in HSE06 gained 0.54 eV at +4, 0.04 eV at +3, 0.01 eV at +2, 0.01 eV at +1, 0.02 eV at 0, 0.02 eV at −1 and 0.03 eV at −2.", "Where Ru has a partly filled d or f shell, its levels are less sure, since its starting structures and spins come from semilocal functionals, and a hybrid too can misplace such a shell. No sure result came of the search for a distortion that traps an electron at a charge of +2, so a lower state at a charge of +1 may have been missed.", "At a charge of +1 and 0 it has in effect taken one In's site in the first supercell, so the atom without a site is the host's."], "on DD-RSH-CAM": ["Our DFT code then relaxed the perfect cell and eight of the defect's structures in DD-RSH-CAM, on the same lattice but without dispersion forces. The perfect cell's atoms hardly moved. The valence-band top is the perfect cell's highest level, moved by DD-RSH-CAM's step from its k-point to the true top, and the gap of 0.4 eV is DD-RSH-CAM's by our DFT code. Spin–orbit coupling is left out, and may narrow that gap by up to a few tenths of an eV. DD-RSH-CAM's share of exact exchange falls from 100% at short range to 7% at long range, which is the inverse of the crystal's electronic permittivity, and is half way between at 0.4 Å.", "A carrier that is widely spread in r²SCAN isn't shown to be localised in the hybrid. Such an electron's level is less sure, and for interstitial 3d metals in Si has come out too shallow.", "At each structure's end our DFT code searched for a lower electronic state, with the net spin free. The atoms were held in that search, so it can miss a state that is lower only once they have moved. At a charge of +4 it found a state 0.62 eV lower, with a net moment of 2.0 μB, which isn't counted, since a carrier is in a band or a wide orbital there, which gains too much by exchange with itself in so small a cell. At a charge of +3 it found a state 0.32 eV lower, with a net moment of 3.0 μB, which isn't counted, since a carrier is in a band or a wide orbital there, which gains too much by exchange with itself in so small a cell.", "With r²SCAN+rVV10, VASP also relaxed the states that are stable or nearly so in a larger supercell, of 128 atoms whose images lie 18.4 Å apart, and corrected them likewise. That changed their energies by +0.19 eV at +2, +0.29 eV at +1 and +0.05 eV at 0. In that cell they and the perfect crystal were last relaxed with four k-points in place of one, which by itself changed their energies by up to 0.18 eV, except that a state with a trapped or a widely spread carrier kept one, and takes that change from a state without it. DD-RSH-CAM wasn't run in that cell, and its energies at those charges are given the same changes. Any other charge takes the change of the nearest one that was repeated without a trapped carrier. Where its own electron is spread and not trapped, that state takes the change of the one without it.", "As the Fermi level rises through the gap, the defect's charge goes from +1 to 0. (+1/0) lies 0.14 eV above the valence-band top and 0.29 eV below the conduction-band bottom. No negative state was found to be stable in the gap.", "Counting from the valence-band top, the study from r²SCAN+rVV10's energies, in HSE06's gap of 0.4 eV, has (+2/+1) at 0.11 eV; (+1/0) not settled. That puts (+2/+1) 0.25 eV below HSE06's conduction-band bottom.", "At a charge of +1, with one unpaired electron and 75% of the atoms' spin on one Ru, it has 4 Sb at 2.61 to 2.64 Å and 1 In at 2.63 Å, and one In atom has moved 2.9 Å away from it. At a charge of 0, with two unpaired electrons and 75% of the atoms' spin on one Ru, it has 1 In at 2.61 Å and 4 Sb at 2.62 to 2.65 Å, and one In atom has moved 2.9 Å away from it.", "The defect's own relaxation in DD-RSH-CAM gained 0.02 eV at +4, 0.12 eV at +3, 0.01 eV at +2, 0.12 eV at +1, 0.03 eV at 0, 0.03 eV at −1 and 0.02 eV at −2.", "Where Ru has a partly filled d or f shell, its levels are less sure, since its starting structures and spins come from semilocal functionals, and a hybrid too can misplace such a shell. No sure result came of the search for a distortion that traps an electron at a charge of +2, so a lower state at a charge of +1 may have been missed.", "At a charge of +1 and 0 it has in effect taken one In's site in the first supercell, so the atom without a site is the host's."]}, "run_times": ["HSE06 single point, with a search for lower states, in our DFT code (54 atoms): 302 s on 8 vCPUs (AMD EPYC).", "HSE06 relaxation, with a search for lower states, in our DFT code, 10 runs (54 to 55 atoms): 134 to 3,896 s each on 8 vCPUs (AMD EPYC, Intel Xeon).", "HSE06 band edges of the host in our DFT code (2 atoms): 6 s on 16 vCPUs (AMD EPYC).", "DD-RSH-CAM single point, with a search for lower states, in our DFT code (54 atoms): 335 s on 8 vCPUs (AMD EPYC).", "DD-RSH-CAM relaxation, with a search for lower states, in our DFT code, 9 runs (54 to 55 atoms): 185 to 3,548 s each on 8 vCPUs (AMD EPYC, Intel Xeon).", "DD-RSH-CAM band edges of the host in our DFT code (2 atoms): 7 s on 16 vCPUs (AMD EPYC).", "HSE06 single point of a reference in our DFT code (2 atoms): 35 s on 8 vCPUs (AMD EPYC).", "r²SCAN+rVV10 single point, with a search for lower states, in our DFT code, 3 runs (54 to 55 atoms): 69 to 429 s each on 8 vCPUs (AMD EPYC, Intel Xeon).", "r²SCAN+rVV10 single point of a reference in our DFT code (2 atoms): 4 s on 8 vCPUs (AMD EPYC)."]}